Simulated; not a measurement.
{"material": "amorphous SiO₂/largely crystalline HfO₂ with an oxide layer of 50% La and 50% Mo", "family": "dipole layers between amorphous silica and largely crystalline hafnia", "design": {"dopant": "La", "codopant": "Mo", "share": 50}, "added_cations_1e14_per_cm2": {"La": 3.63, "Mo": 3.63}, "method": "Learned potentials made this structure. NEP89 quenched the two films, and PET-MAD relaxed them, and then, with every mass set to 25 u, melted the middle of the stack at 5000 K, held it at 3200 K for 4.5 ps, cooled it to 1400 K in 9 ps and then to 100 K, and relaxed it. r²SCAN at 500 eV (PAW, Γ point, dipole correction) then relaxed it for up to 12 steps, towards 0.12 eV/Å. Atoms tagged 0 stayed where the potentials put them, and those tagged 2 moved as one body. The undoped stacks' and crystalline oxides' values were calculated beforehand in the DFT code, with the same PAW files. A threshold shift is the vacuum step of a blank, which is the same stack with a layer of HfO₂, less this stack's.", "check_against_measurements": "This method missed its check: for six elements, differences between mean shifts were 0.32 V off, where 0.25 was allowed and predicting no change gives 0.44. That supports a large change's direction, and not its size. The other quantities are unchecked. No measured shift was compared for Mo.", "limits": "There is no silicon channel, gate metal or fixed charge, and the layer was put at the interface by hand. The potentials have no explicit long-range electrostatics. PET-MAD's energies favour large dipoles more than r²SCAN's do, so it probably exaggerates differences between layers. The slab's free faces can set its gap. The melt's height is fixed by an assumed volume for each oxide, which the added thickness mostly repeats.", "note": "This is one small glass. Its step scatters from glass to glass by 0.6 to 1.2 V, depending on the layer, so only the mean of many is a prediction. A state's shares are as the DFT code divides it among the atoms, and another division would give other shares.", "zero_of_the_shifts": "The blank only adds HfO₂ to HfO₂, which should shift nothing, yet its vacuum step lies 0.26 ± 0.05 V from that of the stack with no layer, for an unknown cause. So the zero of these shifts is unsure by about that much, and those from the blank were mostly more negative than the measured ones.", "threshold_shift_of_all_cells_V": {"mean": -0.446, "standard_error": 0.066, "cells": 127, "mean_from_the_stack_with_no_layer": -0.179}, "r2SCAN": {"vacuum_step_hafnia_less_silica_eV": -0.59, "slab_gap_eV": 2.818, "highest_filled_state_shares": {"O": 0.95, "Si": 0.0, "Hf": 0.05, "La": 0.0, "Mo": 0.0}, "lowest_empty_state_shares": {"O": 0.38, "Si": 0.0, "Hf": 0.01, "La": 0.06, "Mo": 0.55}, "threshold_shift_V": -1.09, "largest_force_left_eV_per_angstrom": 0.148, "dopants": {"La": {"effective_coordination_number": 6.58, "oxygen_bond_angstrom": 2.478, "share_of_its_oxygens_on_Si": 0.41, "share_of_its_oxygens_on_Hf": 0.18}, "Mo": {"effective_coordination_number": 4.32, "oxygen_bond_angstrom": 1.811, "share_of_its_oxygens_on_Si": 0.11, "share_of_its_oxygens_on_Hf": 0.39}}, "Si_O_Si_bridges": 43, "oxygens_on_one_Si": 9, "O_O_bonds": 0}, "structure_from_the_learned_potentials": {"cell_angstrom": [10.5, 10.5, 30.0], "elements": "O O Si O O Si O Si Si O O O Si O O O O O O O O O O Si O O O O O Si Si O Si Si O O O O Si O O O O Si Si O Si Si Si O O Si Si O Si O O O Si O O O Si O Si O O Si O O O Si O O Hf O O O Hf O Hf O O O O O O Hf O O Hf O O O O O Hf O Hf O Hf O Hf O Hf Hf O Hf Hf Hf O Hf O O Hf O O Hf O Hf O Hf O O O O O O O O Hf Hf O Hf O O O O Hf O Hf O O O O O O La O O O La La O O O O O O Mo O Mo O O O La O Mo O Mo", "tags": "10111001000001111011110001100110010111100010001010000010110100100001101012122121121112211211112112221122221222212121212211221221111211122221121211111111111111111111111111", "positions_angstrom": [[7.037, 7.51, 11.5], [4.267, 9.809, 8.718], [2.621, 2.784, 10.444], [0.87, 2.053, 14.107], [1.601, 2.564, 11.713], [1.011, 0.326, 6.671], [6.202, 9.382, 6.798], [8.477, 0.443, 11.939], [4.406, 6.244, 7.14], [1.91, 1.123, 5.57], [3.037, 5.492, 7.531], [6.726, 3.792, 5.11], [10.164, 8.204, 6.558], [1.047, 6.496, 10.09], [7.635, 1.734, 11.383], [6.337, 4.129, 12.462], [8.81, 4.172, 10.916], [7.624, 4.59, 7.528], [2.244, 9.387, 10.331], [6.12, 9.951, 18.892], [2.023, 0.046, 12.672], [2.942, 1.335, 9.829], [8.337, 10.475, 7.789], [10.288, 6.881, 9.1], [7.386, 8.302, 8.837], [2.027, 3.809, 9.324], [6.067, 1.533, 14.866], [5.408, 3.419, 7.392], [9.9, 5.67, 8.094], [2.272, 9.124, 11.921], [7.483, 0.68, 14.836], [10.489, 1.35, 7.377], [3.357, 1.663, 6.096], [1.071, 6.573, 11.727], [8.288, 2.269, 6.457], [0.011, 5.711, 12.563], [2.471, 5.948, 12.402], [4.74, 5.862, 11.276], [7.899, 8.241, 10.394], [9.252, 4.658, 5.606], [2.946, 2.609, 7.378], [0.332, 9.541, 5.945], [7.191, 9.903, 15.794], [2.288, 4.052, 7.706], [7.985, 3.82, 6.138], [8.599, 2.178, 9.092], [8.015, 2.939, 10.398], [4.647, 9.438, 7.177], [2.829, 10.358, 9.208], [0.233, 6.815, 5.924], [1.908, 10.267, 7.896], [6.268, 4.406, 8.382], [8.918, 1.454, 7.695], [4.84, 5.424, 5.774], [5.271, 4.326, 11.34], [10.433, 8.205, 8.173], [4.701, 6.388, 13.913], [6.406, 3.799, 9.909], [7.622, 9.087, 7.452], [9.183, 7.197, 10.253], [4.16, 0.255, 6.324], [5.475, 5.844, 8.348], [0.992, 1.329, 12.673], [4.175, 7.852, 6.93], [10.364, 5.351, 6.562], [8.543, 8.26, 6.399], [1.026, 4.237, 6.705], [3.995, 6.679, 12.518], [3.63, 8.271, 12.269], [4.233, 2.712, 5.18], [10.055, 0.853, 12.086], [5.255, 3.833, 5.796], [4.553, 3.874, 17.151], [6.734, 0.686, 24.829], [9.603, 0.667, 19.784], [6.737, 4.185, 24.839], [1.483, 0.684, 24.83], [0.45, 0.703, 21.293], [2.779, 9.426, 24.461], [6.045, 7.712, 21.166], [9.482, 4.197, 19.666], [9.504, 2.434, 23.07], [5.547, 0.673, 21.168], [1.662, 10.211, 16.403], [2.904, 4.247, 20.862], [9.176, 7.686, 24.882], [6.782, 5.932, 22.878], [7.0, 2.45, 20.793], [5.538, 4.197, 21.183], [6.779, 9.436, 22.872], [1.824, 5.963, 20.704], [8.53, 9.107, 19.776], [0.35, 4.151, 21.186], [3.8, 8.28, 16.489], [6.783, 2.442, 22.876], [7.512, 6.273, 15.871], [9.936, 7.659, 19.114], [1.531, 5.93, 22.878], [2.781, 2.43, 24.463], [6.735, 7.687, 24.831], [6.85, 9.547, 20.791], [2.646, 5.72, 15.8], [8.03, 9.432, 24.456], [4.251, 9.428, 23.07], [0.117, 0.684, 23.356], [8.031, 2.432, 24.46], [8.885, 7.958, 17.477], [8.031, 5.932, 24.463], [2.78, 5.927, 24.465], [0.116, 7.682, 23.357], [3.924, 7.68, 24.888], [4.431, 0.84, 19.366], [3.929, 4.178, 24.89], [8.093, 0.687, 21.153], [5.365, 7.68, 23.36], [0.343, 7.601, 21.128], [4.254, 5.93, 23.077], [7.736, 9.5, 17.624], [1.483, 7.679, 24.833], [0.12, 4.183, 23.36], [3.602, 2.825, 14.879], [1.882, 9.352, 20.783], [9.176, 0.68, 24.881], [9.502, 9.434, 23.064], [3.167, 2.419, 19.142], [3.924, 0.674, 24.883], [1.534, 2.44, 22.876], [0.079, 5.834, 16.307], [8.486, 2.41, 19.433], [8.576, 6.214, 19.745], [6.792, 5.872, 20.655], [5.37, 4.182, 23.364], [9.117, 0.354, 17.794], [1.799, 2.41, 20.692], [0.464, 5.697, 19.03], [4.256, 2.432, 23.076], [1.529, 9.431, 22.874], [9.179, 4.181, 24.884], [5.365, 0.68, 23.358], [8.93, 4.154, 17.517], [4.38, 4.139, 19.355], [1.486, 4.182, 24.838], [8.693, 1.601, 15.338], [9.504, 5.933, 23.074], [9.178, 4.376, 14.536], [2.948, 0.619, 20.853], [1.354, 7.618, 17.695], [4.992, 6.1, 16.195], [5.75, 5.627, 18.962], [0.413, 2.297, 19.203], [8.04, 4.202, 21.064], [0.094, 1.594, 16.499], [1.245, 4.383, 14.1], [0.557, 9.532, 19.265], [7.802, 0.083, 13.348], [3.227, 9.645, 18.851], [8.384, 9.726, 10.875], [2.898, 5.518, 18.59], [1.373, 3.641, 16.852], [1.528, 5.375, 17.196], [6.595, 3.834, 15.808], [8.171, 4.651, 15.984], [1.021, 8.129, 12.211], [4.023, 3.353, 11.055], [5.698, 2.467, 19.245], [8.097, 5.705, 12.466], [4.417, 1.163, 17.067], [4.873, 2.469, 15.982], [2.882, 7.622, 20.731], [2.459, 8.977, 17.355]]}, "structure_after_r2SCAN": {"cell_angstrom": [10.5, 10.5, 30.0], "elements": "O O Si O O Si O Si Si O O O Si O O O O O O O O O O Si O O O O O Si Si O Si Si O O O O Si O O O O Si Si O Si Si Si O O Si Si O Si O O O Si O O O Si O Si O O Si O O O Si O O Hf O O O Hf O Hf O O O O O O Hf O O Hf O O O O O Hf O Hf O Hf O Hf O Hf Hf O Hf Hf Hf O Hf O O Hf O O Hf O Hf O Hf O O O O O O O O Hf Hf O Hf O O O O Hf O Hf O O O O O O La O O O La La O O O O O O Mo O Mo O O O La O Mo O Mo", "tags": "10111001000001111011110001100110010111100010001010000010110100100001101012122121121112211211112112221122221222212121212211221221111211122221121211111111111111111111111111", "positions_angstrom": [[7.033, 7.504, 11.502], [4.267, 9.809, 8.718], [2.641, 2.748, 10.43], [0.661, 1.778, 13.972], [1.612, 2.506, 11.696], [1.011, 0.326, 6.671], [6.202, 9.382, 6.798], [8.537, 0.424, 11.795], [4.406, 6.244, 7.14], [1.91, 1.123, 5.57], [3.037, 5.492, 7.531], [6.726, 3.792, 5.11], [10.164, 8.204, 6.558], [1.056, 6.482, 10.053], [7.693, 1.756, 11.377], [6.342, 4.066, 12.446], [8.784, 4.241, 10.877], [7.624, 4.59, 7.528], [2.233, 9.304, 10.272], [5.806, 9.519, 18.413], [2.096, -0.028, 12.583], [2.927, 1.293, 9.824], [8.337, 10.475, 7.789], [10.288, 6.881, 9.1], [7.386, 8.302, 8.837], [2.042, 3.788, 9.325], [5.692, 1.214, 14.349], [5.408, 3.419, 7.392], [9.9, 5.67, 8.094], [2.311, 9.035, 11.859], [7.164, 0.555, 14.552], [10.489, 1.35, 7.377], [3.357, 1.663, 6.096], [1.068, 6.527, 11.692], [8.288, 2.269, 6.457], [-0.02, 5.694, 12.506], [2.474, 5.858, 12.275], [4.767, 5.785, 11.152], [7.888, 8.213, 10.381], [9.252, 4.658, 5.606], [2.946, 2.609, 7.378], [0.332, 9.541, 5.945], [6.934, 9.713, 15.41], [2.288, 4.052, 7.706], [7.985, 3.82, 6.138], [8.599, 2.178, 9.092], [8.038, 2.973, 10.391], [4.647, 9.438, 7.177], [2.822, 10.324, 9.205], [0.233, 6.815, 5.924], [1.908, 10.267, 7.896], [6.268, 4.406, 8.382], [8.918, 1.454, 7.695], [4.84, 5.424, 5.774], [5.298, 4.259, 11.306], [10.433, 8.205, 8.173], [4.718, 6.246, 13.761], [6.404, 3.768, 9.889], [7.622, 9.087, 7.452], [9.191, 7.207, 10.246], [4.16, 0.255, 6.324], [5.475, 5.844, 8.348], [0.998, 1.178, 12.533], [4.175, 7.852, 6.93], [10.364, 5.351, 6.562], [8.543, 8.26, 6.399], [1.026, 4.237, 6.705], [3.996, 6.577, 12.394], [3.666, 8.176, 12.159], [4.233, 2.712, 5.18], [10.141, 0.72, 11.78], [5.255, 3.833, 5.796], [4.112, 3.466, 16.788], [6.425, 0.244, 24.351], [9.298, 0.218, 19.331], [6.428, 3.744, 24.361], [1.174, 0.242, 24.351], [0.144, 0.272, 20.823], [2.469, 8.984, 23.982], [5.75, 7.27, 20.682], [9.178, 3.787, 19.189], [9.195, 1.992, 22.592], [5.237, 0.228, 20.688], [1.345, 9.849, 15.974], [2.586, 3.796, 20.453], [8.866, 7.244, 24.403], [6.473, 5.49, 22.399], [6.705, 2.017, 20.313], [5.244, 3.773, 20.712], [6.47, 8.994, 22.394], [1.539, 5.552, 20.243], [8.217, 8.675, 19.285], [0.032, 3.696, 20.691], [3.5, 7.927, 16.007], [6.474, 2.0, 22.397], [7.402, 5.467, 15.102], [9.629, 7.227, 18.599], [1.222, 5.488, 22.399], [2.472, 1.988, 23.985], [6.426, 7.245, 24.352], [6.532, 9.11, 20.313], [2.59, 5.349, 15.535], [7.721, 8.99, 23.978], [3.942, 8.986, 22.592], [-0.192, 0.242, 22.878], [7.722, 1.99, 23.982], [8.482, 7.492, 16.987], [7.722, 5.491, 23.984], [2.47, 5.486, 23.987], [-0.193, 7.241, 22.878], [3.615, 7.238, 24.409], [4.123, 0.414, 18.888], [3.62, 3.736, 24.411], [7.778, 0.247, 20.672], [5.056, 7.238, 22.881], [0.031, 7.159, 20.622], [3.944, 5.488, 22.598], [7.443, 9.114, 17.184], [1.173, 7.238, 24.354], [-0.189, 3.741, 22.882], [3.304, 2.594, 14.396], [1.573, 8.924, 20.316], [8.866, 0.238, 24.402], [9.193, 8.992, 22.586], [2.863, 1.998, 18.704], [3.614, 0.233, 24.405], [1.224, 1.998, 22.398], [0.029, 5.504, 15.747], [8.201, 1.99, 18.957], [8.273, 5.774, 19.248], [6.504, 5.436, 20.189], [5.061, 3.74, 22.885], [8.87, -0.077, 17.325], [1.496, 1.976, 20.238], [0.163, 5.284, 18.555], [3.946, 1.991, 22.598], [1.22, 8.989, 22.395], [8.87, 3.739, 24.405], [5.056, 0.238, 22.879], [8.794, 3.723, 16.981], [4.053, 3.705, 18.939], [1.177, 3.741, 24.36], [8.118, 1.682, 15.265], [9.194, 5.491, 22.595], [9.115, 3.772, 14.072], [2.643, 0.19, 20.387], [1.073, 7.226, 17.274], [4.964, 5.639, 15.97], [5.48, 5.181, 18.482], [0.136, 1.815, 18.705], [7.741, 3.774, 20.587], [-0.1, 1.294, 16.236], [1.174, 4.133, 13.848], [0.235, 9.104, 18.805], [7.964, 0.035, 13.238], [2.928, 9.208, 18.402], [8.332, 9.728, 10.753], [2.639, 5.196, 18.307], [1.182, 3.302, 16.52], [1.342, 5.045, 16.821], [6.131, 3.377, 15.578], [7.95, 3.786, 15.417], [1.052, 8.075, 12.198], [4.048, 3.28, 11.035], [5.395, 2.036, 18.783], [8.059, 5.733, 12.575], [4.073, 0.786, 16.598], [4.513, 2.142, 15.55], [2.588, 7.217, 20.346], [2.171, 8.592, 16.881]]}, "run_times": ["melt and quench of 2 cells with the learned potential PET-MAD, 64 runs (170 atoms): 2,538 to 6,444 s each on 4 vCPUs (AMD EPYC, Intel Xeon).", "r²SCAN relaxation, 128 runs (170 atoms): 143 to 1,009 s each on 16 vCPUs (AMD EPYC, Intel Xeon).", "HSE06 single point, 4 runs (170 atoms): 505 to 1,265 s each on 16 vCPUs (AMD EPYC, Intel Xeon)."]}